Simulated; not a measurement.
{"formula": "RbDyS2", "space_group": "R-3m", "property": "point defect", "of": {"defect": "Cl on S's site"}, "method": {"name": "HSE06 supercell at one k-point, with the atoms held where r²SCAN+rVV10 left them after a search in PBEsol, and corrected for its size", "program": "VASP 6.6.1, with our DFT code for the band gap and the permittivities, and pydefect 0.10.1 for the correction"}, "notes": ["Charges from +1 to −1 were calculated, in a supercell of 48 atoms whose images lie 11.3 Å apart. There, at one mean-value k-point, away from Γ, VASP relaxed ten defect structures with PBEsol, and then, with r²SCAN+rVV10, the best at each charge that the defect held. A relaxation stops, often at its first step in the second functional, once it is predicted to gain under 4 meV more in the first or 8 meV in the second, and that gain is counted. One that runs out of steps may have up to 50 meV left. The size correction (after Kumagai and Oba) uses a static permittivity of 7.3 to 13.0 by axis.", "Only the nearest neighbours are listed, so longer bonds may be left out.", "The remaining notes are on the crystal's structure and ground state.", "Dy is calculated as trivalent, with its 4f electrons held in the core, so their moment and levels are left out. Its PAW file is pslibrary's, regenerated with an added f projector that was set by agreement with VASP.", "The gap in r²SCAN+rVV10 is usually too narrow, but the 4f levels that are left out, above all Pr's and Tb's, can really lie inside a wide gap, and make the real one narrower still."], "caution": "Some of these results are doubtful; see the notes after them.", "values": {"host_band_gap_eV": 3.19, "stable_charges": [1, 0], "transition_levels": [{"charges": "+1/0", "above_valence_band_eV": 3.13, "below_conduction_band_eV": 0.06, "kind": "shallow donor"}]}, "structure": {"cell": {"a": 4.036, "c": 22.828}, "sites": [["Rb", "3a", 0, 0, 0], ["Dy", "3b", 0, 0, 0.5], ["S", "6c", 0, 0, 0.2312]], "relaxed_in": "r²SCAN+rVV10", "starting_structure": "a measured one from the Crystallography Open Database"}, "ground_state": {"method": "r²SCAN+rVV10", "program": "our DFT code", "energy_above_hull_meV_per_atom": 0, "magnetic_order_without_4f_moments": "none"}, "notes_on_the_results": {"notes": ["VASP then ran HSE06 on two of the defect's structures and on the perfect cell, with the atoms held. Those are the states that were stable in r²SCAN or might become so, and the hybrid hasn't tested any other charge. The valence-band top is the perfect cell's highest level, moved by r²SCAN's step from its k-point to the true top, and the gap of 3.2 eV is HSE06's by our DFT code. The 4f electrons of Dy are held in the core, so any band edge, level or trapping that they would bring is left out.", "As the Fermi level rises through the gap, the defect's charge goes from +1 to 0. (+1/0) is shallow: no deeper state of its electron was found, and a hydrogen-like model with a calculated band mass of 0.51 free-electron masses binds it by roughly 0.061 eV. No negative state was found to be stable in the gap.", "Counting from the valence-band top, the study from r²SCAN+rVV10's energies, in the same gap, has (+1/0) shallow, about 0.061 eV from the conduction-band bottom by a hydrogen-like model.", "At a charge of +1, it has 3 Dy at 2.91 Å and 3 Rb at 3.34 Å, where S had 3 Dy at 2.76 Å and 3 Rb at 3.30 Å.", "In HSE06 some of the charge is in a band at a charge of 0, so that state is left out.", "At a charge of −1 the extra electrons spread widely from each of the search's usual starting structures that settled in PBEsol, whose conduction band lies too low. So four distorted starting structures were relaxed again at a k-point where that band lies 0.28 eV higher. None gave a settled structure with those electrons localised in the gap. A DX centre isn't ruled out.", "These further numbers aren't settled. A state at a charge of 0 isn't counted, since some of the charge is in a band. If it is counted, then by HSE06's own states, at +1 and 0, (+1/0) lies 0.04 eV below the conduction-band bottom. The energy of so spread an electron depends on the cell. At its one k-point, the perfect crystal's lowest empty level lies 0.24 eV above the conduction-band bottom, and the electron gains up to 0.10 eV by exchange with itself.", "A shallow level's depth isn't the hybrid's own, since the model takes its mass and permittivity from the study in r²SCAN. HSE06 often makes so wide a gap too narrow, by a few tenths of an eV or, in the widest, by over 2 eV, so levels may lie further from one edge or both than is given, and one just inside the true gap may be missed."], "on_the_method": {"known_error": "Twenty donors' levels were 0.13 eV from measured ones on average, but the eight deeper than 0.1 eV were 0.3 off and the worst 1.2."}}, "run_times": {"this_property": ["Our DFT code, r²SCAN single point, 2 runs (4 atoms): 5 s (100 k-points) and 6 s (432 k-points) on 4 vCPUs (AMD EPYC).", "Our DFT code, r²SCAN single point with band energies, 3 runs (4 atoms): from 5 s (100 k-points, bands at 8 k-points) to 6 s (196 k-points, bands at 4 k-points) on 4 vCPUs (AMD EPYC), summing to 17 s.", "Our DFT code, HSE06 single point (4 atoms, 100 k-points): 11 s on 16 vCPUs (AMD EPYC).", "Our DFT code, r²SCAN DFPT Γ-point phonons, permittivity and Born charges with their ground state (4 atoms, 100 k-points, 240-point k-mesh for the field's response in a reduced basis, 1,400-point k-mesh for the sum of the electric susceptibility): 2.7 min on 4 vCPUs (AMD EPYC).", "pydefect, finite-size charge corrections, 10 runs: 2 to 3 s each on 4 vCPUs (AMD EPYC), summing to 21 s.", "Its runs, timed or not, include those on the perfect crystal, and the semilocal search for the defect's structures."]}}